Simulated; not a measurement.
{"formula": "KLi2Bi", "space_group": "Pmmn", "property": "relaxed structure and formation energy", "method": {"name": "r²SCAN+rVV10", "program": "our DFT code"}, "notes": ["A learned potential took the relaxation's first steps, and DFT finished it. No distortion of lower symmetry was looked for, except any that an order of spins or orbitals brings, so the crystal may be unstable against one.", "The values with spin–orbit coupling rest on a further run, with no atom moved. All the others leave it out. In our tests on six compounds, our DFT code and VASP differed by 0.01 eV per atom on average in the coupling's effect on the formation energy.", "The hull is built from a list of measured and predicted phases of these elements, in the same method. Most of those were relaxed by a learned potential and then loosely by DFT, which in a few left the potential's cell as it was.", "Without spin–orbit coupling, which lowers free atoms of Tl, Pb, Bi and Po, the cohesive energy is too high.", "The formation energy is relative to bcc K, bcc Li and rhombohedral Bi.", "Its two gaps alone don't show whether spin–orbit coupling has inverted the bands.", "Without spin–orbit coupling, the gap in r²SCAN+rVV10 of a compound of Pb, Bi or Po can be far wider than the real one, as it is in PbTe and Bi₂Te₃.", "With spin–orbit coupling a gap in r²SCAN+rVV10 is usually too narrow, unless the bands are inverted, so it needn't be nearer the real one than the gap without."], "caution": "Some of these results are doubtful; see the notes after them.", "values": {"formation_energy_eV_per_atom": -0.599, "energy_above_hull_meV_per_atom": 0, "cohesive_energy_eV_per_atom": 2.28, "band_gap_eV": 0.75, "gap_is_direct": true, "least_direct_gap_eV": 0.75, "density_g_per_cm3": 3.82, "volume_Å3_per_atom": 28.46, "magnetic_order": "none", "formation_energy_with_spin_orbit_eV_per_atom": -0.583, "band_gap_with_spin_orbit_eV": 0.48, "least_direct_gap_with_spin_orbit_eV": 0.48, "dimensions_of_bonding": 3, "is_polar": false, "nearest_neighbours_Å": {"Li–Bi": 2.86, "K–Li": 3.53}, "neighbours": {"K": "8 Li (2 at 3.53, 2 at 3.61 and 4 at 3.74 Å) and 4 Bi (2 at 3.72 and 2 at 3.83 Å) [2 more Bi at 4.45 Å]", "Li": "3 Bi at 2.86 Å, 3 Li (1 at 2.86 and 2 at 2.88 Å) and 4 K (1 at 3.53, 1 at 3.61 and 2 at 3.74 Å)", "Bi": "6 Li at 2.86 Å and 4 K (2 at 3.72 and 2 at 3.83 Å) [2 more K at 4.45 Å]"}, "lowest_mixture_of_other_formulas": [{"formula": "Li3Bi", "space_group": "Fm-3m", "share_of_atoms": 0.5, "formation_energy_eV_per_atom": -0.62, "structure_is_from": "the Materials Project"}, {"formula": "K2LiBi", "space_group": "Cmcm", "share_of_atoms": 0.5, "formation_energy_eV_per_atom": -0.548, "structure_is_from": "Alexandria"}], "energy_above_that_mixture_meV_per_atom": -16}, "structure": {"origin_choice": 2, "cell": {"a": 4.858, "b": 7.163, "c": 6.544}, "sites": [["K", "2a", 0.25, 0.25, 0.1118], ["Li", "4e", 0.25, 0.0506, 0.6044], ["Bi", "2b", 0.25, 0.75, 0.3178]], "relaxed_in": "r²SCAN+rVV10", "before_relaxation": {"source": "a calculated one, made by putting other elements into a structure from the Materials Project or the Crystallography Open Database and relaxing it with the learned potential PET-OMat", "space_group": "Pmmn", "origin_choice": 2, "cell": {"a": 4.911, "b": 7.19, "c": 6.696}, "sites": [["K", "2a", 0.25, 0.25, 0.1088], ["Li", "4e", 0.25, 0.0508, 0.599], ["Bi", "2b", 0.25, 0.75, 0.3156]]}}, "notes_on_the_results": {"notes": ["Learned potentials relaxed some other structures of this formula and put them higher, and DFT didn't calculate them, so one may still be lower. The nearest is in space group Fm-3m, and is estimated to lie about 55 meV per atom higher.", "The relaxed crystal is itself among the listed phases, one built by analogy with a form of KLi₂As.", "No moments survive from a start with parallel spins.", "The band gap is direct, at Γ."], "on_the_method": {"known_error": "On compounds with a large volume per atom in our tests, it missed measured formation enthalpies by 0.06 eV per atom and volumes by 1.7% on average. Its competing phases and elements may have used any of our builds. Put on one zero, their energies agreed within 0.13 meV per atom in nine of ten, but about one magnetic run in fifty ended in another state."}}, "run_times": {"relaxation_and_ground_state": ["Our DFT code, r²SCAN+rVV10 single point, 3 runs (8 atoms): from 8 s (48 k-points) to 18 s (180 k-points) on 4 vCPUs (Intel Xeon), summing to 41 s.", "Our DFT code, r²SCAN+rVV10 relaxation (8 atoms, 72 k-points, 4 steps): 13 s on 4 vCPUs (Intel Xeon).", "Our DFT code, r²SCAN+rVV10 single point with band energies (8 atoms, 120 k-points, bands at 116 k-points): 8 s on 16 vCPUs (Intel Xeon).", "Our DFT code, r²SCAN+rVV10 single point with band energies (8 atoms, 120 k-points, bands at 4 k-points): 8 s on 4 vCPUs (Intel Xeon).", "Our DFT code, r²SCAN+rVV10+SOC single point with band energies, 2 runs (8 atoms, 48 k-points): 7 s (bands at 14 k-points) and 8 s (with a search for the band edges over many further k-points) on 16 vCPUs (Intel Xeon).", "Together these used 10 vCPU-minutes."]}}